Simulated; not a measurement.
{"formula": "CuV2S4", "space_group": "Fd-3m", "property": "relaxed structure and ground state", "method": {"name": "vdW-DF-cx", "program": "VASP 6.6.1", "in_general": "The crystal is relaxed with density functional theory in VASP, a plane-wave PAW code, using vdW-DF-cx, a nonlocal van der Waals functional, with spin. DFT starts from a learned potential's guess (PET-MAD or PET-OMat) where that lies near the starting structure, and from the starting structure too where the guess goes far. A few collinear magnetic orders are tried wherever a moment survives, and the relaxation keeps the starting symmetry unless such an order lowers it. All this is at 0 K, for perfectly ordered crystals, without zero-point energy, spin–orbit coupling or a Hubbard U. VASP gives the energies, forces and stresses, and our own optimiser moves the atoms and the cell, with the stress corrected for the finite cutoff.", "caveats": ["This functional's exchange is a GGA's, which makes a magnetic insulator's gap far too narrow, or closes it. In our test rev-vdW-DF2 gave NiCl₂ 1.0 eV, where HSE06 gave 4.2.", "The ground state's runs didn't search the filling of the open d or f shell, so a state of lower energy, perhaps with a gap, may have been missed."]}, "notes": ["This functional's exchange is a GGA's, which makes a magnetic insulator's gap far too narrow, or closes it. In our test rev-vdW-DF2 gave NiCl₂ 1.0 eV, where HSE06 gave 4.2."], "values": {"volume_Å3_per_atom": 16.39, "density_g_per_cm3": 4.25, "formation_energy_eV_per_atom": -0.841, "band_gap_eV": 0.0, "magnetic_order": "antiferromagnetic", "net_spin_moment_μB_per_formula_unit": 0.0, "largest_atomic_spin_moment_μB": 1.03}, "structure": {"origin_choice": 2, "cell": {"a": 9.718}, "sites": [["Cu", "8a", 0.125, 0.125, 0.125], ["V", "16d", 0.5, 0.5, 0.5], ["S", "32e", 0.2554, 0.2554, 0.2554]], "relaxed_in": "vdW-DF-cx", "starting_structure": "a calculated one from the Materials Project", "before_relaxation": {"space_group": "Fd-3m", "origin_choice": 2, "cell": {"a": 9.872}, "sites": [["Cu", "8a", 0.125, 0.125, 0.125], ["V", "16d", 0.5, 0.5, 0.5], ["S", "32e", 0.2561, 0.2561, 0.2561]]}}, "notes_on_the_results": {"notes": ["Relaxed CuV₂S₄: space group Fd-3m, 14 atoms in the primitive cell, 16.39 Å³ per atom, 4.25 g/cm³", "Neighbours: Cu has 4 S at 2.20 Å [CuS₄ tetrahedron]. V has 6 S at 2.38 Å [VS₆ octahedron]. S has 1 Cu at 2.20 Å and 3 V at 2.38 Å. The shortest V–V distance is 3.44 Å.", "Formation energy: −0.841 eV per atom, from fcc Cu (space group Fm-3m), bcc V (space group Im-3m) and orthorhombic S₈ (space group Fddd).", "Magnetism: antiferromagnetic, with no net moment. Spins are opposed in 2/3 of the V–V pairs at 3.44 Å. The spins form alternating (100) layers, 2.4 Å apart. The moments within atomic spheres, whose radii are about 0.4 of each atom's shortest bond and so grow with it, are V ±1.03 μB.", "This is the lowest state found from 14 collinear starts. On the structure relaxed from parallel spins, rougher runs with fewer k-points give the states these energies in meV per V, by the share of V–V pairs that are opposed: this order (2/3 at 3.45 Å and 2/3 at 5.98 Å), −29; 2/3 at 3.45 Å and 1/3 at 5.98 Å, −26; half at 3.45 Å and half at 5.98 Å, −13.8; 1/3 at 3.45 Å and 2/3 at 5.98 Å, −6.8; parallel (1.3 μB on V), 0. With each relaxed and with the full k-points, this state lies 32 meV per V below parallel spins. The list leaves out the state without moments, which lies at +46.", "This order strains the crystal by up to 0.6%, which is averaged out in the structure above.", "Band gap (vdW-DF-cx): none, so it is a metal. The density of states at the Fermi level, averaged over about 0.1 eV, is 0.66 per eV per atom."]}, "run_times": {"this_calculation": ["VASP, vdW-DF-cx single point, 18 runs (14 atoms): from 52 s (3×3×3 k-mesh, spin-polarised, light settings) to 7.0 min (4×4×4 k-mesh, spin-polarised, light settings) on 16 vCPUs, summing to 54 min.", "VASP, vdW-DF-cx single point, 2 runs (28 atoms, 64 k-points, spin-polarised, light settings): 3.5 min each on 32 vCPUs.", "The learned potential PET-OMat, finite-difference Hessian to precondition DFT's relaxation, 2 runs (14 atoms): 9 to 11 s each on 4 vCPUs (Intel Xeon).", "VASP, vdW-DF-cx relaxation, 2 runs (14 atoms, 5×5×5 k-mesh, spin-polarised, 3 steps): 5.2 to 11 min each on 16 vCPUs.", "VASP, vdW-DF-cx single point with band energies (14 atoms, 200 k-points, bands at 95 k-points, spin-polarised): 14 min on 16 vCPUs (AMD EPYC).", "Together these used 26 vCPU-hours."]}}